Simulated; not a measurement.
{"formula": "InAl3P4", "space_group": "P-43m", "property": "a dopant's or impurity's charge states, levels and formation energy", "of": {"defect": "Mo on Al's site"}, "series": ["Guests on Al's site in InAl3P4 (P-43m)", "Mo on Al's site in different crystals"], "results": {"r²SCAN": {"method": {"name": "r²SCAN supercell at one k-point, searched from several starting structures in PBEsol, corrected for its size, and set against HSE06's band edges, with the energies of the states that are stable or nearly so from a larger supercell of 96 atoms", "program": "VASP 6.6.1 for the supercells and the alignment of the band edges, and our DFT code for the host's permittivities, gap in HSE06 and competing phases, with our own scripts for the search, the relaxations and the size correction", "known_error": "As it's run here, against 33 measured levels of 4d and 5d metals on a site (21 in Si or Ge), this method was 0.18 eV off on average, or 14% of the gap (35% at worst), and mostly too high, where guessing mid-gap is 26% off. Any that it didn't find in the gap (5) count as at its edge. That passed our mark. The tests of the method as it's run here weren't blind: the calculation, and our rules for which values count, were refined after results on those cases had been seen, though nothing was fitted to them. Formation energies were checked only for 8 interstitial 3d metals in Si, and were 0.43 eV (16%) from measured ones on average, and mostly too low.", "formation_energies": "They are VASP's, all lowered by 0.01 eV, which is our DFT code's difference from it on single points at a charge of +1, each with its own elements. That is because VASP's PAW files here are lighter."}, "values": {"host_band_gap_in_HSE06_eV": 2.4, "stable_charges": [2, 1, 0, -1], "transition_levels": [{"charges": "+2/+1", "above_valence_band_eV": 0.1, "below_conduction_band_eV": 2.3}, {"charges": "+1/0", "above_valence_band_eV": 1.38, "below_conduction_band_eV": 1.02}, {"charges": "0/-1", "above_valence_band_eV": 2.13, "below_conduction_band_eV": 0.27}], "formation_energy_with_fermi_level_at_valence_band_top_eV": {"+3": 1.91, "+2": 1.39, "+1": 1.49, "0": 2.87, "-1": 5.01, "-2": 7.68}, "formation_energy_with_fermi_level_in_mid_gap_eV": 2.69, "growth_for_these_energies": {"favours_the_defect": "most", "chemical_potentials_from_elements_at_0_K_eV": {"Mo": -0.66, "Al": -0.74}, "in_equilibrium_with": ["the phases into which the crystal would decompose, in its place", "solid MoP from the Materials Project", "solid AlP from the Materials Project"]}, "unpaired_electrons": {"+2": 1, "+1": 2, "0": null, "-1": null}, "capture_of_a_carrier": {"charge_before": 0, "captures": "hole", "zero_phonon_line_eV": 1.38, "relaxation_energy_eV": 0.21, "mean_phonon_energy_meV": 38, "huang_rhys_factor": 5.4, "classical_barrier_to_nonradiative_capture_eV": 1.66, "emission_peak_if_radiative_eV": 1.17, "emission_width_at_300_K_eV": 0.26}}, "bader_charges": {"method": "Bader's partition of r²SCAN's density in our DFT code, on VASP's structures and spins, in units of e. They are usually much smaller than formal charges.", "by_the_cell's_charge": {"+2": {"guest": 1.15, "atom_that_it_replaces": 2.2, "nearest_neighbours": [{"element": "P", "count": 4, "mean_charge": -1.4, "in_the_perfect_crystal": -1.89}]}, "+1": {"guest": 1.1, "atom_that_it_replaces": 2.2, "nearest_neighbours": [{"element": "P", "count": 4, "mean_charge": -1.48, "in_the_perfect_crystal": -1.89}]}, "0": {"guest": 1.01, "atom_that_it_replaces": 2.2, "nearest_neighbours": [{"element": "P", "count": 4, "mean_charge": -1.58, "in_the_perfect_crystal": -1.89}]}, "−1": {"guest": 0.8, "atom_that_it_replaces": 2.2, "nearest_neighbours": [{"element": "P", "count": 4, "mean_charge": -1.6, "in_the_perfect_crystal": -1.89}]}}}, "second_code": {"method": "Our DFT code repeated the stable states in r²SCAN as single points on VASP's structures and spins, with its own PAW files and its own energies of the elements. It then searched each for a lower electronic state, with the spin free and the atoms held. The structures, the band edges, any change in a larger supercell and any hydrogen-like estimate are taken from the first calculation, so those aren't checked.", "levels_above_valence_band": {"(+2/+1)": {"VASP_eV": 0.1, "dft_eV": 0.1, "difference_as_percent_of_the_gap": -0.3}, "(+1/0)": {"VASP_eV": 1.38, "dft_eV": 1.38, "difference_as_percent_of_the_gap": -0.1}, "(0/−1)": {"VASP_eV": 2.13, "dft_eV": 2.15, "difference_as_percent_of_the_gap": 0.8}}, "formation_energy_from_the_elements_in_mid_gap": {"VASP_eV": 2.78, "dft_eV": 2.77, "difference_as_percent": -0.3}, "search_by_charge": {"+2": "It found no state more than 0.05 eV lower.", "+1": "It found no state more than 0.05 eV lower.", "0": "It found no state more than 0.05 eV lower.", "−1": "It found no state more than 0.05 eV lower."}}}, "HSE06": {"method": {"name": "HSE06 supercell at one k-point, with the atoms relaxed from where r²SCAN left them after a search in PBEsol, and corrected for its size, with r²SCAN's changes of energy in a larger supercell of 96 atoms", "program": "Our DFT code, after the semilocal runs in VASP 6.6.1, with our own scripts for the search, the relaxations and the size correction", "known_error": "As it's run here, against 33 measured levels of 4d and 5d metals on a site (21 in Si or Ge), this method was 0.12 eV off on average, or 10% of the gap (32% at worst), and mostly too high, where guessing mid-gap is 26% off. Any that it didn't find in the gap (6) count as at its edge. That passed our mark. The tests of the method as it's run here weren't blind: the calculation, and our rules for which values count, were refined after results on those cases had been seen, though nothing was fitted to them."}, "values": {"host_band_gap_eV": 2.4, "stable_charges": [1, 0, -1], "transition_levels": [{"charges": "+1/0", "above_valence_band_eV": 1.2, "below_conduction_band_eV": 1.2}, {"charges": "0/-1", "above_valence_band_eV": 2.03, "below_conduction_band_eV": 0.37}], "capture_of_a_carrier": {"charge_before": 0, "captures": "hole", "zero_phonon_line_eV": 1.2, "relaxation_energy_eV": 0.23, "mean_phonon_energy_meV": 39, "huang_rhys_factor": 6.0, "classical_barrier_to_nonradiative_capture_eV": 1.02, "emission_peak_if_radiative_eV": 0.97, "emission_width_at_300_K_eV": 0.28}}}, "DD-RSH-CAM": {"method": {"name": "DD-RSH-CAM supercell at one k-point, with the atoms relaxed from where r²SCAN left them after a search in PBEsol, and corrected for its size, with r²SCAN's changes of energy in a larger supercell of 96 atoms", "program": "Our DFT code, after the semilocal runs in VASP 6.6.1, with our own scripts for the search, the relaxations and the size correction", "known_error": "As it's run here, against 31 measured levels of 4d and 5d metals on a site (21 in Si or Ge), this method was 0.17 eV off on average, or 13% of the gap (32% at worst), and mostly too high, where guessing mid-gap is 25% off. Any that it didn't find in the gap (6) count as at its edge. That passed our mark. It gave no value for 2 more. The tests of the method as it's run here weren't blind: the calculation, and our rules for which values count, were refined after results on those cases had been seen, though nothing was fitted to them."}, "values": {"host_band_gap_eV": 2.55, "stable_charges": [1, 0, -1], "transition_levels": [{"charges": "+1/0", "above_valence_band_eV": 1.24, "below_conduction_band_eV": 1.31}, {"charges": "0/-1", "above_valence_band_eV": 2.09, "below_conduction_band_eV": 0.46}], "capture_of_a_carrier": {"charge_before": 1, "captures": "electron", "zero_phonon_line_eV": 1.31, "relaxation_energy_eV": 0.23, "mean_phonon_energy_meV": 38, "huang_rhys_factor": 6.0, "classical_barrier_to_nonradiative_capture_eV": 1.26, "emission_peak_if_radiative_eV": 1.08, "emission_width_at_300_K_eV": 0.28}}}}, "agreement": "The functionals r²SCAN, HSE06 and DD-RSH-CAM agree that this defect can turn positive (a donor level) or negative (an acceptor level), but not on its charges: in r²SCAN it is stable at a charge of +2, +1, 0 and −1; in HSE06 and DD-RSH-CAM at +1, 0 and −1. A level counts here however deep it is, and needn't dope the crystal. Of the levels that can be compared, (+1/0) differs most: r²SCAN, HSE06 and DD-RSH-CAM put it 58%, 50% and 49% of the way up their gaps, and differ by 9% of the gap. These results aren't independent: the hybrids start from r²SCAN's structures and spins, or from each other's, and try no other charge, and r²SCAN takes HSE06's band edges. At a charge of −1 their spins differ, with a net moment of 0 μB in r²SCAN, 4 μB in HSE06 and 4 μB in DD-RSH-CAM.", "formation_energy_from_the_elements_in_mid_gap": {"about": "The guest comes from its element at 0 K, and any atom that it replaces returns to its own, so no compound limits their chemical potentials. The Fermi level is in the middle of HSE06's gap, and each method has its own lowest charge there. The elements have r²SCAN's structures and magnetic orders in each method, but for weak moments and moves worth under 0.05 eV, and any change that r²SCAN found in a larger supercell is added in each, unless the notes on HSE06 say otherwise. Unless it's noted otherwise, the r²SCAN and rev-vdW-DF2 values are VASP's, shifted by our DFT code's difference from it on single points in r²SCAN. The HSE06 value comes from the same code and supercells as its levels, with no dispersion forces. The rev-vdW-DF2 value comes from single points in VASP on r²SCAN's structures and spins, at each charge within 0.5 eV of the lowest in r²SCAN. HSE06's and rev-vdW-DF2's formation energies haven't been checked against measurements. HSE06's value rests on elemental Mo, and a hybrid is poorly suited to a metal with partly filled d bands.", "r²SCAN": {"program": "VASP, shifted towards our DFT code", "charge": 1, "energy_eV": 2.77}, "HSE06": {"program": "our DFT code", "charge": 1, "energy_eV": 2.9, "by_charge_with_fermi_level_at_valence_band_top_eV": {"+1": 1.7, "0": 2.9, "−1": 4.94}}, "rev-vdW-DF2": {"program": "VASP, shifted towards our DFT code", "charge": 1, "energy_eV": 3.15}, "agreement": {"on_the_sign": "they agree", "spread_eV": 0.38, "spread_as_percent_of_the_mean_size": 13}}, "explaining_quantities": {"about": "These are for the first supercell, and the charges that came out stable, except those whose energy is only an estimate. Each functional relaxes from the last one's structure, and stops once it's predicted to gain under 8 meV more (16 in r²SCAN, after its first step), so distances may be a few hundredths of an Å off its own minimum, or still the last one's. One k-point can split bonds that should be equal, by as much as 6% for a soft centre in a narrow gap, and so a splitting of that size doesn't show a real distortion. A guest's move off its site may be false too. Orbitals are Kohn–Sham ones at the supercell's one k-point, which misses the band edges, and count from that functional's own valence-band top with no correction for the cell's charge, so they aren't transition levels. The nearest atoms needn't all be bonded.", "host_band_edges_on_r²SCAN's_structure_with_the_mean_potentials_aligned": {"r²SCAN": {"valence_band_top_eV": 0.0, "conduction_band_bottom_eV": 2.06}, "HSE06": {"valence_band_top_eV": -0.28, "conduction_band_bottom_eV": 2.12}}, "host_static_permittivity_in_r²SCAN_principal_values": [10.2, 10.2, 10.2], "r²SCAN": {"moments_and_shares": "within VASP's atomic spheres", "nearest_atoms_of_the_replaced_atom_Å": {"P": [2.38, 2.38, 2.38, 2.38]}, "by_charge": {"+2": {"nearest_atoms_Å": {"P": [2.36, 2.36, 2.36, 2.36]}, "guest_off_its_site_Å": 0.01, "largest_move_of_a_host_atom_Å": 0.08, "the_cell's_moment_μB": 1, "moment_on_the_guest_μB": 0.93, "highest_filled_orbital": {"eV": -0.28, "percent_on_the_guest": 57}, "lowest_empty_orbital": {"eV": 0.28, "percent_on_the_guest": 60}}, "+1": {"nearest_atoms_Å": {"P": [2.39, 2.4, 2.4, 2.4]}, "guest_off_its_site_Å": 0.01, "largest_move_of_a_host_atom_Å": 0.05, "the_cell's_moment_μB": 2, "moment_on_the_guest_μB": 1.6, "highest_filled_orbital": {"eV": 0.08, "percent_on_the_guest": 55}, "lowest_empty_orbital": {"eV": 1.3, "percent_on_the_guest": 67}}, "0": {"is_settled": false, "nearest_atoms_Å": {"P": [2.43, 2.43, 2.43, 2.43]}, "guest_off_its_site_Å": 0.01, "largest_move_of_a_host_atom_Å": 0.1, "the_cell's_moment_μB": 3, "moment_on_the_guest_μB": 2.19, "highest_filled_orbital": {"eV": 1.12, "percent_on_the_guest": 68}, "lowest_empty_orbital": {"eV": 1.82, "percent_on_the_guest": 63}}, "-1": {"is_settled": false, "nearest_atoms_Å": {"P": [2.37, 2.37, 2.38, 2.38]}, "guest_off_its_site_Å": 0.0, "largest_move_of_a_host_atom_Å": 0.03, "the_cell's_moment_μB": 0, "highest_filled_orbital": {"eV": 1.59, "percent_on_the_guest": 75}, "lowest_empty_orbital": {"eV": 2.22, "percent_on_the_guest": 60}}}}, "HSE06": {"moments_and_shares": "Hirshfeld's and Voronoi's, in our DFT code", "nearest_atoms_of_the_replaced_atom_Å": {"P": [2.38, 2.38, 2.38, 2.39]}, "by_charge": {"+1": {"nearest_atoms_Å": {"P": [2.38, 2.38, 2.38, 2.38]}, "guest_off_its_site_Å": 0.01, "largest_move_of_a_host_atom_Å": 0.05, "the_cell's_moment_μB": 2, "moment_on_the_guest_μB": 1.59, "highest_filled_orbital": {"eV": -0.06, "percent_on_the_guest": 29}, "lowest_empty_orbital": {"eV": 1.7, "percent_on_the_guest": 38}}, "0": {"nearest_atoms_Å": {"P": [2.42, 2.43, 2.43, 2.43]}, "guest_off_its_site_Å": 0.01, "largest_move_of_a_host_atom_Å": 0.11, "the_cell's_moment_μB": 3, "moment_on_the_guest_μB": 2.27, "highest_filled_orbital": {"eV": 0.91, "percent_on_the_guest": 39}, "lowest_empty_orbital": {"eV": 2.23, "percent_on_the_guest": 36}}, "-1": {"nearest_atoms_Å": {"P": [2.46, 2.46, 2.47, 2.47]}, "guest_off_its_site_Å": 0.01, "largest_move_of_a_host_atom_Å": 0.14, "the_cell's_moment_μB": 4, "moment_on_the_guest_μB": 2.83, "highest_filled_orbital": {"eV": 1.53, "percent_on_the_guest": 39}, "lowest_empty_orbital": {"eV": 2.53, "percent_on_the_guest": 36}}}}, "DD-RSH-CAM": {"moments_and_shares": "Hirshfeld's and Voronoi's, in our DFT code", "nearest_atoms_of_the_replaced_atom_Å": {"P": [2.38, 2.38, 2.38, 2.38]}, "by_charge": {"+1": {"nearest_atoms_Å": {"P": [2.38, 2.38, 2.38, 2.38]}, "guest_off_its_site_Å": 0.01, "largest_move_of_a_host_atom_Å": 0.05, "the_cell's_moment_μB": 2, "moment_on_the_guest_μB": 1.67, "highest_filled_orbital": {"eV": -0.18, "percent_on_the_guest": 22}, "lowest_empty_orbital": {"eV": 1.88, "percent_on_the_guest": 38}}, "0": {"nearest_atoms_Å": {"P": [2.43, 2.43, 2.43, 2.43]}, "guest_off_its_site_Å": 0.01, "largest_move_of_a_host_atom_Å": 0.12, "the_cell's_moment_μB": 3, "moment_on_the_guest_μB": 2.36, "highest_filled_orbital": {"eV": 0.79, "percent_on_the_guest": 37}, "lowest_empty_orbital": {"eV": 2.41, "percent_on_the_guest": 35}}, "-1": {"nearest_atoms_Å": {"P": [2.46, 2.47, 2.47, 2.47]}, "guest_off_its_site_Å": 0.01, "largest_move_of_a_host_atom_Å": 0.14, "the_cell's_moment_μB": 4, "moment_on_the_guest_μB": 2.91, "highest_filled_orbital": {"eV": 1.45, "percent_on_the_guest": 37}, "lowest_empty_orbital": {"eV": 2.73, "percent_on_the_guest": 34}}}}}, "structure": {"host": {"relaxed_in": "r²SCAN", "relaxed_by": "our DFT code", "cell": {"a": 5.579}, "sites": [["In", "1a", 0, 0, 0], ["Al", "3c", 0, 0.5, 0.5], ["P", "4e", 0.261, 0.261, 0.261]], "starting_structure": "an ordered model of a disordered alloy, made by putting other elements into a structure from the Materials Project or the Crystallography Open Database and relaxing it with the learned potential PET-OMat"}, "defect_in_r²SCAN": {"supercell_vectors_Å": [[-5.579, -5.579, 5.579], [-5.579, 5.579, 5.579], [-5.579, 0.0, -11.159]], "the_16_nearest_atoms_from_the_guest_by_charge_Å": {"+2": [["P", 1.47, -1.31, -1.3], ["P", -1.47, -1.31, 1.3], ["P", 1.49, 1.3, 1.29], ["P", -1.49, 1.3, -1.3], ["In", -0.03, 2.79, 2.8], ["In", 0.04, 2.79, -2.81], ["In", 0.07, -2.81, 2.79], ["In", -0.07, -2.81, -2.81], ["Al", -2.82, 0.04, 2.83], ["Al", 2.82, -2.82, 0.04], ["Al", -2.82, -2.83, -0.05], ["Al", 2.82, 0.04, -2.83], ["Al", 2.84, -0.05, 2.82], ["Al", -2.84, -0.05, -2.82], ["Al", -2.83, 2.82, 0.03], ["Al", 2.84, 2.83, -0.04]], "+1": [["P", 1.48, 1.33, 1.33], ["P", -1.47, 1.34, -1.34], ["P", 1.47, -1.34, -1.34], ["P", -1.46, -1.35, 1.34], ["In", -0.01, 2.8, 2.8], ["In", 0.05, -2.81, 2.79], ["In", 0.02, 2.8, -2.81], ["In", -0.04, -2.81, -2.8], ["Al", -2.81, -2.81, -0.03], ["Al", -2.81, 0.02, 2.81], ["Al", 2.82, -2.81, 0.02], ["Al", -2.82, 2.81, 0.02], ["Al", -2.82, -0.04, -2.81], ["Al", 2.83, -0.03, 2.8], ["Al", 2.82, 0.02, -2.81], ["Al", 2.82, 2.81, -0.03]], "0, not settled": [["P", 1.55, 1.34, 1.31], ["P", 1.55, -1.31, -1.34], ["P", -1.55, 1.34, -1.32], ["P", -1.55, -1.32, 1.34], ["In", 0.02, -2.74, 2.74], ["In", -0.01, -2.74, -2.75], ["In", 0.03, 2.77, 2.75], ["In", -0.02, 2.77, -2.76], ["Al", -2.85, -2.79, 0.0], ["Al", -2.84, 0.0, -2.8], ["Al", 2.85, 0.0, 2.79], ["Al", 2.86, -2.79, -0.01], ["Al", -2.85, 0.02, 2.8], ["Al", -2.84, 2.82, 0.02], ["Al", 2.85, 0.02, -2.81], ["Al", 2.85, 2.82, -0.03]], "-1, not settled": [["P", 1.46, 1.32, 1.32], ["P", -1.46, 1.32, -1.32], ["P", 1.47, -1.32, -1.33], ["P", -1.46, -1.33, 1.33], ["In", 0.02, 2.78, 2.78], ["In", -0.02, 2.78, -2.78], ["In", 0.03, -2.79, -2.79], ["In", -0.02, -2.79, 2.78], ["Al", -2.79, 0.01, -2.79], ["Al", -2.79, 2.8, -0.01], ["Al", -2.79, -2.79, 0.01], ["Al", 2.79, 0.01, 2.79], ["Al", -2.8, -0.01, 2.79], ["Al", 2.8, -2.79, -0.01], ["Al", 2.79, 2.8, 0.0], ["Al", 2.8, -0.01, -2.8]]}}}, "notes": {"on all the methods": ["Charges from +3 to −3 were calculated, in a supercell of 48 atoms whose images lie 9.7 Å apart. There, at one mean-value k-point, away from Γ, VASP relaxed 46 defect structures with PBEsol, and then, with r²SCAN, the best at each charge that the defect held. A relaxation stops, often at its first step in the second functional, once it is predicted to gain under 4 meV more in the first or 8 meV in the second (16 after its first step), and that gain is counted. One that runs out of steps may have up to 50 meV left. The size correction (after Kumagai and Oba) uses a static permittivity of 10.2. Of the structures in PBEsol, 20 began from random distortions, at charges of +2, +1, 0, −1 and −2. Where PBEsol left other forms near the best there, the lowest few were relaxed in r²SCAN too. That stage found no clearly lower state that is counted. Afterwards the best structure was relaxed again in r²SCAN with another net moment: 4 μB at −1, 5 μB at −2 and 4 μB at −3. Such starting structures were picked by the spins that a hybrid or a second code had found in a first pass, by close d orbitals, or by the next charge's new spin. That gave a lower state, in the first supercell by 0.18 eV at −2 (from 1 to 5 μB). With 4 μB at −1 it is lower in the first supercell but higher in the larger one, and isn't counted. At the end the best structure was also tried with the net moment that a hybrid had found in a first pass: 4 μB at −1. That one was relaxed in r²SCAN in the first supercell and, if it was sound there, in the larger one, which decides. At −1 it gave no clearly lower state that is counted in r²SCAN.", "Only the nearest neighbours are listed, so longer bonds may be left out.", "Every value leaves out spin–orbit coupling, which in r²SCAN narrows the host's gap by 0.04 eV (2%).", "The host was relaxed with its symmetry kept. On a coarser k-mesh that both codes took, VASP's gap with the supercell's PAW files differs from our DFT code's in HSE06 by +0.001 eV (+0.1%), and in DD-RSH-CAM by +0.004 eV (+0.1%).", "DD-RSH-CAM's share of exact exchange comes from the electronic permittivity in r²SCAN, and wasn't made self-consistent. Fitted to the screening in the random-phase approximation on r²SCAN's bands, its inverse range is 1.23 Å⁻¹.", "The search can still miss a lower structure. In 91 settled defects of a random sample, twelve further random starting structures at each charge that they held lowered the least energy at some Fermi level by over 0.1 eV in 11, in r²SCAN's first supercell. The median of those falls was 0.4 eV (17% of the gap), and the largest 1.9 eV. Counting unstable charges too, 27 of 424 states fell by over 0.1 eV. This record's values include no such further random structures.", "To scale any error here, 0.1 eV is 4.2% of this crystal's gap in HSE06. The tests and other runs of ours that the methods' notes cite mostly used earlier builds of the programs."], "on r²SCAN": ["At a charge of −1, HSE06's search found another spin lower, by up to 0.24 eV. That may not have been run or counted in r²SCAN, so its energy there may be too high, and a level wrong or missing.", "Aligned by the mean electrostatic potential, HSE06's valence-band top lies 0.28 eV below r²SCAN's, and its conduction-band bottom 0.06 eV above r²SCAN's, whose gap is 2.06 eV with the supercell's settings. Unless it is said below, a deep level stays put while those edges move, so its depth changes by that edge's shift.", "With r²SCAN, VASP also relaxed the states that are stable or nearly so in a larger supercell, of 96 atoms whose images lie 13.7 Å apart, and corrected them likewise. That changed their energies by −0.08 eV at +2, −0.04 eV at +1, 0.00 eV at 0, −0.06 eV at −1 and −0.05 eV at −2. The results include those changes, while the structures and the relaxation that follows a capture are the first cell's. Any other charge takes the change of the nearest one that was repeated. Counting from the valence-band top, the first cell alone gave (+2/+1) at 0.06 eV; (+1/0) at 1.34 eV; (0/−1) at 2.20 eV.", "At a charge of +2, with one unpaired electron and 82% of the atoms' spin on one Mo, it has 4 P at 2.36 Å, where Al had 4 P at 2.38 Å. At a charge of +1, with two unpaired electrons and 85% of the atoms' spin on one Mo, it has 4 P at 2.40 Å, where Al had 4 P at 2.38 Å. At a charge of 0, with three unpaired electrons and 86% of the atoms' spin on one Mo, it has 4 P at 2.43 Å, where Al had 4 P at 2.38 Å. At a charge of −1, it has 4 P at 2.38 Å, where Al had 4 P at 2.38 Å.", "These energies put the crystal 12 meV per atom above its competing phases of other formulas, which is within the functional's error, so it is taken as level with them, which narrows the chemical potentials' range or fixes them.", "At a charge of 0 the defect can capture a hole from the valence-band top, which frees 1.38 eV. The atoms then move, by 2.1 amu^½ Å in mass-weighted distance, and give 0.21 eV to phonons, so the emission peaks at 1.17 eV. Of that relaxation, 0.06 eV is the correction for the cell's size, mostly for the ions' polarisation beyond it. The motion and its forces are only those within the cell. By the forces that set off that motion, the phonons' mean energy is 38 meV, and so the Huang–Rhys factor is 5.4. That makes the band 0.21 eV wide at half its height in the cold, and 0.26 eV at 300 K. The two states' parabolas cross 1.7 eV up, which is the classical barrier to capture without light. Any error in HSE06's gap passes into these energies. Stiff modes rule the phonons' mean energy, so the Huang–Rhys factor is a lower bound. This isn't the light of a transition within Mo's own d or f shells, which wasn't calculated. In our tests of an earlier version of this method in GaN, emission peaks were 0.15 to 0.9 eV too low, or 4 to 26% of its gap.", "Where Mo has a partly filled d or f shell, its levels are less sure, since r²SCAN misplaces such a shell. The spin isn't settled, since in the first supercell, with one unpaired electron the charge of 0 lies only about 0.14 eV higher than with three; and with two unpaired electrons the charge of −1 lies only about 0.10 eV higher than with none. That near the valence-band top, and at so high a charge, (+2/+1) may not lie in the gap at all, given the error of the correction for the cell's size.", "With the Fermi level at the valence-band top, the formation energy is 11.12 eV at a charge of −3. By these runs that charge is never stable, and in a larger cell the defect may not keep it.", "At a charge of +3, where it isn't stable, the last carriers may be the band's own, which only so small a cell holds near the defect. The size correction reaches 1.6 eV in the first supercell, so the energy at a charge of +3 is less sure. The level (+2/+1) lies inside r²SCAN's own valence band, and would leave the gap if it moved with that edge to HSE06's. HSE06 often makes so wide a gap too narrow, by a few tenths of an eV or, in the widest, by over 2 eV, so levels may lie further from one edge or both than is given, and one just inside the true gap may be missed. The edges' error also passes into the formation energies of charged states, and of those with a shallow or localised carrier.", "The chemical potentials rest on energies at 0 K in r²SCAN, by our DFT code, of the elements, the host and any competing phases, each relaxed within its symmetry and searched for lower magnetic states in small cells. Those phases were picked from lists of known and predicted crystals by earlier calculations and learned potentials' estimates, so one may have been missed. Unmeasured cells that seem to be only the host with a little of the guest weren't counted.", "The formation energy depends only on the difference between the two chemical potentials, and other pairs may give the same."], "on HSE06": ["Our DFT code then relaxed the perfect cell and eleven of the defect's structures in HSE06, on the same lattice. The perfect cell's atoms moved by up to 0.01 Å, which gained 0.00 eV, and the defect's structures were given the same moves beforehand. The valence-band top and the gap of 2.40 eV are HSE06's by our DFT code for the crystal's own cell, whose atoms were relaxed likewise, but on a k-mesh and with its symmetry kept. That hardly changed the gap.", "At each structure's end our DFT code searched for a lower electronic state, with the net spin free. The atoms were held in that search, so it can miss a state that is lower only once they have moved. At a charge of −1 the state that counts is that search's, with four unpaired electrons, and lies 0.24 eV below the state with two unpaired electrons from which the search began, which is part of its gain on relaxing.", "With r²SCAN, VASP also relaxed the states that are stable or nearly so in a larger supercell, of 96 atoms whose images lie 13.7 Å apart, and corrected them likewise. That changed their energies by −0.08 eV at +2, −0.04 eV at +1, 0.00 eV at 0, −0.06 eV at −1 and −0.05 eV at −2. HSE06 wasn't run in that cell, and its energies at those charges are given the same changes. Any other charge takes the change of the nearest one that was repeated. But the hybrid's state takes +0.02 eV at −1 instead, which is r²SCAN's change for another of its structures or spins.", "As the Fermi level rises through the gap, the defect's charge goes from +1 to 0, then −1. (+1/0) lies 1.20 eV above the valence-band top and 1.20 eV below the conduction-band bottom. (0/−1) lies 2.03 eV above the valence-band top and 0.37 eV below the conduction-band bottom.", "Counting from the valence-band top, the study from r²SCAN's energies, in the same gap, has (+2/+1) at 0.11 eV; (+1/0) at 1.38 eV; (0/−1) at 2.13 eV.", "At a charge of +1, with two unpaired electrons and 79% of the atoms' spin on one Mo, it has 4 P at 2.38 Å, where Al had 4 P at 2.38 Å. At a charge of 0, with three unpaired electrons and 76% of the atoms' spin on one Mo, it has 4 P at 2.43 Å, where Al had 4 P at 2.38 Å. At a charge of −1, with four unpaired electrons and 71% of the atoms' spin on one Mo, it has 4 P at 2.47 Å, where Al had 4 P at 2.38 Å.", "The defect's own relaxation in HSE06 gained 0.02 eV at +3, 0.01 eV at +2, 0.01 eV at +1, 0.01 eV at 0, 0.24 eV at −1, 0.02 eV at −2 and 0.01 eV at −3.", "At a charge of 0 the defect can capture a hole from the valence-band top, which frees 1.20 eV. The atoms then move, by 2.3 amu^½ Å in mass-weighted distance, and give 0.23 eV to phonons, so the emission peaks at 0.97 eV. Of that relaxation, 0.06 eV is the correction for the cell's size, mostly for the ions' polarisation beyond it. The motion and its forces are only those within the cell. By the forces that set off that motion, the phonons' mean energy is 39 meV, and so the Huang–Rhys factor is 6.0. That makes the band 0.22 eV wide at half its height in the cold, and 0.28 eV at 300 K. The two states' parabolas cross 1.0 eV up, which is the classical barrier to capture without light. Any error in HSE06's gap passes into these energies. Stiff modes rule the phonons' mean energy, so the Huang–Rhys factor is a lower bound. This isn't the light of a transition within Mo's own d or f shells, which wasn't calculated. This hybrid's light, as it's calculated here, wasn't checked against measurement.", "Where Mo has a partly filled d or f shell, its levels are less sure, since its starting structures and spins come from semilocal functionals, and a hybrid too can misplace such a shell.", "HSE06 often makes so wide a gap too narrow, by a few tenths of an eV or, in the widest, by over 2 eV, so levels may lie further from one edge or both than is given, and one just inside the true gap may be missed."], "on DD-RSH-CAM": ["Our DFT code then relaxed the perfect cell and eleven of the defect's structures in DD-RSH-CAM, on the same lattice. The perfect cell's atoms hardly moved. The valence-band top and the gap of 2.55 eV are DD-RSH-CAM's by our DFT code for the crystal's own cell, whose atoms were relaxed likewise, but on a k-mesh and with its symmetry kept. That hardly changed the gap. DD-RSH-CAM's share of exact exchange falls from 100% at short range to 13% at long range, which is the inverse of the crystal's electronic permittivity, and is half way between at 0.4 Å.", "At each structure's end our DFT code searched for a lower electronic state, with the net spin free. The atoms were held in that search, so it can miss a state that is lower only once they have moved. At a charge of −1 the state that counts is that search's, with four unpaired electrons, and lies 0.34 eV below the state with no net spin from which the search began, which is part of its gain on relaxing. At a charge of −3 it found a state 0.15 eV lower, with a net moment of 4.0 μB, which isn't counted, since a carrier is in a band or a wide orbital there, which gains too much by exchange with itself in so small a cell.", "With r²SCAN, VASP also relaxed the states that are stable or nearly so in a larger supercell, of 96 atoms whose images lie 13.7 Å apart, and corrected them likewise. That changed their energies by −0.08 eV at +2, −0.04 eV at +1, 0.00 eV at 0, −0.06 eV at −1 and −0.05 eV at −2. DD-RSH-CAM wasn't run in that cell, and its energies at those charges are given the same changes. Any other charge takes the change of the nearest one that was repeated. But the hybrid's state takes +0.02 eV at −1 instead, which is r²SCAN's change for another of its structures or spins.", "As the Fermi level rises through the gap, the defect's charge goes from +1 to 0, then −1. (+1/0) lies 1.24 eV above the valence-band top and 1.31 eV below the conduction-band bottom. (0/−1) lies 2.09 eV above the valence-band top and 0.46 eV below the conduction-band bottom.", "Counting from the valence-band top, the study from r²SCAN's energies, in HSE06's gap of 2.4 eV, has (+2/+1) at 0.11 eV; (+1/0) at 1.38 eV; (0/−1) at 2.13 eV. That puts (+2/+1) 2.30 eV, (+1/0) 1.02 eV and (0/−1) 0.27 eV below HSE06's conduction-band bottom.", "At a charge of +1, with two unpaired electrons and 83% of the atoms' spin on one Mo, it has 4 P at 2.38 Å, where Al had 4 P at 2.38 Å. At a charge of 0, with three unpaired electrons and 79% of the atoms' spin on one Mo, it has 4 P at 2.43 Å, where Al had 4 P at 2.38 Å. At a charge of −1, with four unpaired electrons and 73% of the atoms' spin on one Mo, it has 4 P at 2.47 Å, where Al had 4 P at 2.38 Å.", "The defect's own relaxation in DD-RSH-CAM gained 0.03 eV at +3, 0.02 eV at +2, 0.01 eV at +1, 0.01 eV at 0, 0.34 eV at −1, 0.02 eV at −2 and 0.00 eV at −3.", "At a charge of +1 the defect can capture an electron from the conduction-band bottom, which frees 1.31 eV. The atoms then move, by 2.3 amu^½ Å in mass-weighted distance, and give 0.23 eV to phonons, so the emission peaks at 1.08 eV. Of that relaxation, 0.05 eV is the correction for the cell's size, mostly for the ions' polarisation beyond it. The motion and its forces are only those within the cell. By the forces that set off that motion, the phonons' mean energy is 38 meV, and so the Huang–Rhys factor is 6.0. That makes the band 0.22 eV wide at half its height in the cold, and 0.28 eV at 300 K. The two states' parabolas cross 1.3 eV up, which is the classical barrier to capture without light. Any error in DD-RSH-CAM's gap passes into these energies. Stiff modes rule the phonons' mean energy, so the Huang–Rhys factor is a lower bound. This isn't the light of a transition within Mo's own d or f shells, which wasn't calculated. This hybrid's light, as it's calculated here, wasn't checked against measurement.", "Where Mo has a partly filled d or f shell, its levels are less sure, since its starting structures and spins come from semilocal functionals, and a hybrid too can misplace such a shell."]}, "run_times": ["HSE06 single point, with a search for lower states, in our DFT code, 2 runs (48 atoms): 54 to 121 s each on 8 vCPUs (AMD EPYC, Intel Xeon).", "HSE06 relaxation, with a search for lower states, in our DFT code, 12 runs (48 atoms): 34 to 1,922 s each on 8 vCPUs (AMD EPYC, Intel Xeon).", "HSE06 band edges of the host in our DFT code, 2 runs (8 atoms): 5 to 9 s each on 16 vCPUs (AMD EPYC).", "HSE06 relaxation of the host's own cell in our DFT code (8 atoms): 13 s on 8 vCPUs (AMD EPYC).", "DD-RSH-CAM single point, with a search for lower states, in our DFT code, 2 runs (48 atoms): 67 to 157 s each on 8 vCPUs (AMD EPYC).", "DD-RSH-CAM relaxation, with a search for lower states, in our DFT code, 12 runs (48 atoms): 33 to 1,448 s each on 8 vCPUs (AMD EPYC, Intel Xeon).", "DD-RSH-CAM band edges of the host in our DFT code, 2 runs (8 atoms): 6 to 10 s each on 16 vCPUs (AMD EPYC).", "DD-RSH-CAM relaxation of the host's own cell in our DFT code (8 atoms): 36 s on 8 vCPUs (Intel Xeon).", "HSE06 single point of a reference in our DFT code, 2 runs (1 atoms): 11 s each on 8 vCPUs (AMD EPYC).", "r²SCAN single point, with a search for lower states, in our DFT code, 5 runs (48 atoms): 23 to 205 s each on 8 vCPUs (AMD EPYC).", "r²SCAN single point of a reference in our DFT code, 2 runs (1 atoms): 3 to 4 s each on 8 vCPUs (AMD EPYC)."]}